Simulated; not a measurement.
{"title": "Dissociative adsorption, on bare Pt(111): GaMe₃ dissociates at its bond to Me", "sort": "dissociative adsorption", "process": "Steps of this sort occur in chemical vapour and atomic layer deposition. These molecules and this surface are one of many combinations that were calculated for comparison, and need not be a working process.", "equation": "GaMe₃ → GaMe₂* + Me*", "notation": "A star marks what is bound to the surface. Me is methyl.", "surface": "bare Pt(111)", "molecules": ["GaMe₃, trimethylgallium (TMGa)"], "series": [{"series": "on several surfaces: GaMe₃ dissociates at its bond to Me", "what_changes": "the surface", "here": "bare Pt(111)"}, {"series": "on bare Pt(111): MMe₃ dissociates at its bond to Me", "what_changes": "the central atom M", "here": "Ga"}], "method": {"slab": "The slab was cut from the bulk crystal, with 4 atomic layers. The lowest 2 are held at the bulk's places. The cell has r²SCAN+rVV10's own lattice constants. For this record DFT relaxed all but the 32 held atoms of the slab's 64 (Pt₆₄), in a periodic cell of 11.10 by 11.10 Å at 120° (1.07 nm²) that is 25 Å high.", "dft": "Plane-wave PAW DFT in our DFT code, with a cutoff of 570 eV (around which the plane waves fade out), a 3×3 mesh of k-points centred on Γ, Gaussian smearing of 0.2 eV and a dipole correction. Each gas is one molecule in a box, at the same cutoff. Structures were converged on r²SCAN+rVV10's own forces, to 0.03 eV/Å unless a doubt says otherwise, by our optimiser, in which a learned potential only chooses the next point. Each energy is then a single point with a search for lower electronic states, magnetic ones included. The values in rev-vdW-DF2 and RPBE are such single points on r²SCAN+rVV10's structures, and not those methods' own minima or saddles. RPBE has no dispersion term, so can put a state that dispersion binds, as it does a large adsorbed molecule, far too high.", "search": "Paths were searched with the potential PET-MAD (PET-MAD-S 1.6, learned from r²SCAN without spin), with D3(BJ) added. From 4 choices of reacting atoms it relaxed 160 poses with the bonds half made, tried to climb from 24 of them to saddles, and drove the bonds from 20 other starts, and found 16 paths, repeats included. The choices were of these sorts: over one Pt atom; with the molecule's Ga brought to a Pt atom bonded to nine Pt, and its C to a Pt atom bonded to nine Pt. A second learned potential made 82 further searches for saddles and relaxed 200 poses of the adsorbed gas. One of the lowest paths was then tried in DFT. A lower path, or another reaction altogether, may exist. Any barrier between the gas and the path's start wasn't searched for in DFT.", "zero_point_terms": "They are harmonic, from the vibrations of 15 atoms at and around the reacting bonds, with all the others held. Each is for r²SCAN+rVV10's own states, and needn't suit a method whose value is between others."}, "known_errors": ["This sort of step missed our check against measurements. Against 10 barriers from the gas to the dissociation of H₂, CH₄ and NH₃ on elemental metals, derived from experiments, r²SCAN+rVV10 was off by 0.34 eV on average (55% of their mean size), and too low in 9. Of 24 differences over 0.3 eV between those cases, r²SCAN+rVV10 had the right sign in 24, and was off by 0.26 eV (35%) on average. Most of the references are for a rigid face, where ours relaxes. That of H₂ on Ru is on the way in from the gas, where ours is a later saddle. No precursor was checked.", "In 97 random steps of this kind, searched with one potential, a second search with twice the tries found a path more than 0.1 eV lower, or one with no barrier, in 16, where barriers averaged 0.9 eV. Three slower ones hadn't ended, and neither search can find a mechanism that wasn't among its routes.", "On our structures, mostly of non-metals, VASP's single points repeated 133 of r²SCAN+rVV10's barriers to 0.008 eV on average (1% of their mean size), and 159 reaction energies to 0.012 eV (1%). A finer k-mesh moved such values by under 0.01 eV on average (under 1%), and by 0.17 eV at most.", "Energies are electronic ones, extrapolated to no smearing, with no zero-point, thermal or entropy terms and no spin–orbit coupling. They hold for this slab and coverage, and the slab's size wasn't varied for this case."], "doubts": ["Some of these results are doubtful; see the notes after them."], "reacting_bonds": {"site_and_mechanism": "with the molecule's Ga brought to a Pt atom bonded to nine Pt, and its C to a Pt atom bonded to nine Pt", "bonds_to_break": ["Ga65–C66"], "pairs_that_the_search_drew_together": ["Ga65–Pt60", "C66–Pt57"]}, "outcome": "No barrier was found along this path. DFT followed it downhill to the reacted state. It starts 0.53 eV below the reactants apart, with the gas's nearest atom 3.5 Å from one of the surface's.", "values": [{"quantity": "barrier from the path's start to its end", "definition": "No saddle was found, in r²SCAN+rVV10. The other methods didn't test that.", "eV": {"r²SCAN+rVV10": 0.0}}, {"quantity": "reaction energy", "definition": "The energy of the path's end less that of the reactants apart. It's negative where the step releases energy. The product is the minimum in which this path ends, and may not be the lowest.", "eV": {"r²SCAN+rVV10": -2.69, "rev-vdW-DF2": -2.3, "RPBE": -1.0}, "agreement": "The slab's 2 methods with dispersion agree on the sign, and span 0.39 eV, or 14% of r²SCAN+rVV10's value. RPBE, without dispersion, has the same sign as r²SCAN+rVV10.", "zero_point_term_to_add_eV": {"r²SCAN+rVV10": 0.03}}], "notes": ["A separate search over sites and conformers found no product of this equation alone that lies more than 0.05 eV below this path's."], "states": {"about": "All of these are r²SCAN+rVV10's, unless a key names another method. An atom's number is its place in the cell, and a bonded neighbour is any atom within about 1.3 times the sum of the covalent radii, which at a saddle can be a mere contact. Energies count from the surface before the step, with any arriving gas far away. Where a molecule has no bound empty level, its LUMO is a state of its box. A d band's centre is taken from 10 eV below the Fermi level to 5 eV above. The dipole is the whole cell's, and is positive where its positive end is on top.", "in_order": [{"state": "the surface before the step", "is": "a minimum", "bonded_neighbours_Å": {"Pt57": "9 Pt at 2.78 to 2.79", "Pt60": "9 Pt at 2.77 to 2.79"}, "bader_charges_e": {"Pt57": -0.05, "Pt60": -0.05}, "work_function_eV": 5.82, "d_band_centres_from_the_fermi_level_eV": {"Pt57": -2.42, "Pt60": -2.43}, "dipole_e_Å": 0.0}, {"state": "the arriving gas", "is": "a molecule of GaC₃H₉", "lengths_Å": {"Ga65–C66": 1.96}, "bonded_neighbours_Å": {"Ga65": "C66 1.96, C70 1.96, C74 1.96", "C66": "H69 1.09, H67 1.09, H68 1.09, Ga65 1.96"}, "bader_charges_e": {"Ga65": 1.31, "C66": -0.41}, "homo_lumo_gap_eV": {"r²SCAN+rVV10": 5.43}}, {"state": "the path's start", "is": "no minimum, but the point from which DFT's free relaxation began, as the potential's search placed it", "energy_eV": -0.53, "lengths_Å": {"Ga65–C66": 1.96, "Ga65–Pt60": 4.07, "C66–Pt57": 3.85}}, {"state": "the path's end", "is": "a minimum", "energy_eV": -2.69, "lengths_Å": {"Ga65–C66": 3.48, "Ga65–Pt60": 2.65, "C66–Pt57": 2.05}, "bonded_neighbours_Å": {"Pt57": "C66 2.05, 9 Pt at 2.77 to 2.93", "Pt60": "Ga65 2.65, 9 Pt at 2.77 to 2.82", "Ga65": "C74 1.98, C70 1.99, Pt64 2.55, Pt60 2.65, Pt61 2.72", "C66": "H69 1.09, H67 1.09, H68 1.09, Pt57 2.05"}, "bader_charges_e": {"Pt57": 0.08, "Pt60": -0.14, "Ga65": 1.16, "C66": -0.08, "sum over the atoms from the gas": 0.44}, "work_function_eV": 5.17, "dipole_e_Å": 0.37, "other_bonds_since_the_reactants": "Pt61–Ga65 and Pt64–Ga65 formed"}]}, "structures": {"about": "Positions in Å of the reacting groups and the atoms that hold them, with the vacuum along +z. The slab is periodic in its plane, so two bonded atoms may be printed a cell apart. The minima and saddles are r²SCAN+rVV10's.", "the path's start": "Pt57 5.55 6.40 12.81; Pt60 6.94 4.01 12.82; Pt61 8.32 6.41 12.81; Pt64 9.71 4.01 12.80; Ga65 6.76 5.02 16.76; C66 5.45 6.48 16.66; H67 5.85 7.36 16.16; H68 5.22 6.78 17.69; H69 4.52 6.19 16.18; C70 8.64 5.42 17.19; H71 9.27 5.28 16.31; H72 9.01 4.73 17.96; H73 8.77 6.44 17.55; C74 6.19 3.14 16.68; H75 6.82 2.55 15.99; H76 6.33 2.70 17.67; H77 5.15 3.02 16.39", "the path's end": "Pt57 5.51 6.43 13.00; Pt60 6.91 4.01 12.84; Pt61 8.31 6.44 12.83; Pt64 9.72 4.01 12.87; Ga65 8.39 4.70 14.92; C66 5.41 6.48 15.05; H67 6.21 7.12 15.42; H68 5.51 5.46 15.43; H69 4.43 6.88 15.34; C70 9.07 6.26 15.94; H71 10.15 6.14 16.04; H72 8.61 6.23 16.93; H73 8.89 7.24 15.48; C74 7.64 3.19 15.97; H75 8.30 2.33 15.85; H76 7.61 3.49 17.02; H77 6.65 2.90 15.64"}, "notes_on_the_results": {"doubts": ["The program warned of the electronic state or energy of the surface before the step (unconfirmed nonmagnetic state).", "The program warned of the electronic state or energy of the path's start (unconfirmed nonmagnetic state).", "The program warned of the electronic state or energy of the path's end (unconfirmed nonmagnetic state)."]}, "run_times": ["search for the step's paths with the learned potential PET-MAD and D3(BJ) (77 atoms): 2,647 s on 16 vCPUs (AMD EPYC).", "first guesses at the step's saddles with the learned potential PET-MAD and D3(BJ) (77 atoms): 404 s on 16 vCPUs (AMD EPYC).", "searches for saddles and their ends with a learned potential, and not DFT, 2 runs (77 atoms): 27 to 144 s each on one shared H100.", "relaxations with a learned potential, and not DFT, 2 runs (77 atoms): 29 to 42 s each on one shared H100.", "checks of the proposed structures with the learned potential PET-MAD and D3(BJ), 2 runs (77 atoms): 18 to 45 s each on 8 vCPUs (AMD EPYC, Intel Xeon).", "r²SCAN+rVV10 relaxation in our DFT code, with the learned potential PET-MAD choosing the steps, 5 runs (64 to 77 atoms): 84 to 352 s each on 16 vCPUs (AMD EPYC, Intel Xeon).", "r²SCAN+rVV10 single point in our DFT code, with a search for lower electronic states, 7 runs (64 to 77 atoms): 1,506 to 4,285 s each on 16 vCPUs (AMD EPYC, Intel Xeon).", "r²SCAN+rVV10 relaxation of a molecule in our DFT code, with the learned potential PET-MAD choosing the steps (13 atoms): 85 s on 8 vCPUs (AMD EPYC 9755).", "r²SCAN+rVV10 single point of a molecule in our DFT code, with a search for lower electronic states (13 atoms): 75 s on 8 vCPUs (AMD EPYC 9755).", "r²SCAN+rVV10 search for saddles and their ends in our DFT code, with the learned potential PET-MAD choosing the steps (77 atoms): 3,951 s on 16 vCPUs (Intel Xeon).", "search for the lowest product with the learned potential PET-MAD and D3(BJ) (77 atoms): 551 s on 16 vCPUs (AMD EPYC).", "rev-vdW-DF2 single point of a molecule in our DFT code, with a search for lower electronic states (13 atoms): 25 s on 8 vCPUs (Intel Xeon).", "RPBE single point of a molecule in our DFT code, with a search for lower electronic states (13 atoms): 14 s on 8 vCPUs (Intel Xeon).", "rev-vdW-DF2 single point in our DFT code, with a search for lower electronic states, 2 runs (64 to 77 atoms): 333 to 528 s each on 16 vCPUs (AMD EPYC, Intel Xeon).", "RPBE single point in our DFT code, with a search for lower electronic states, 2 runs (64 to 77 atoms): 292 to 395 s each on 16 vCPUs (AMD EPYC).", "r²SCAN+rVV10 force constants by finite differences in our DFT code, 2 runs (64 to 77 atoms): 392 to 4,164 s each on 16 vCPUs (AMD EPYC, Intel Xeon).", "r²SCAN+rVV10 force constants by finite differences in our DFT code (13 atoms): 496 s on 8 vCPUs (Intel Xeon)."]}